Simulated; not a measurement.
{"formula": "Sr3Ca5Mn7FeO24", "space_group": "Cm", "property": "Bader charges", "method": {"name": "r²SCAN+U (U = 1.7 eV on Mn and 2.5 eV on Fe), with Bader's analysis of the density", "program": "our DFT code", "known_error": "In our tests on over 100 crystals, our DFT code's and VASP's mean charges of an element differed by 0.01 e in the median, and by about 0.3 e at most, in perchlorates, where our DFT code's match a calculation with all the electrons."}, "notes": ["Sites are numbered by element in the order of the structure's list, and are given only where an element's atoms differ by 0.05 e or more.", "A Bader charge is not an oxidation state: in a salt it's usually smaller, and in an alloy it also counts how the atoms share the space.", "Our own script averages the atoms' charges, and gives any maximum of the density on a bond between two like atoms of a non-metal or metalloid to those atoms.", "Electrons between the atoms, as in an electride, count as an atom's unless the density has a maximum there.", "The remaining notes are on the crystal's structure and ground state.", "r²SCAN+U can choose the wrong magnetic order, or give one to a crystal that really has none."], "caution": "The crystal's structure or ground state is in some doubt; see the notes after the results.", "values": {"mean_charges_e": {"Sr": 1.61, "Ca": 1.62, "Mn": 2.02, "Fe": 1.98, "O": -1.21}, "charges_of_unlike_sites_e": {"O1": -1.18, "O2": -1.23, "O3": -1.21, "O4": -1.17, "O5": -1.19, "O6": -1.22, "O7": -1.19, "O8": -1.2, "O9": -1.22, "O10": -1.22, "O11": -1.23, "O12": -1.22, "O13": -1.21, "O14": -1.21}, "mean_basin_volumes_Å3": {"Sr": 14.4, "Ca": 11.2, "Mn": 6.5, "Fe": 6.5, "O": 11.5}}, "structure": {"cell": {"a": 10.72, "b": 10.619, "c": 7.486, "beta": 90}, "sites": [["Sr", "2a", 0, 0, 0], ["Sr", "4b", 0.2482, 0.2501, -0.0001], ["Ca", "2a", -0.002, 0, 0.499], ["Ca", "2a", 0.505, 0, 0.0001], ["Ca", "2a", 0.4976, 0, 0.5002], ["Ca", "4b", 0.2513, 0.2481, 0.4995], ["Mn", "2a", 0.2505, 0, 0.2532], ["Mn", "2a", 0.2504, 0, 0.7463], ["Mn", "2a", 0.7481, 0, 0.2534], ["Mn", "4b", 0.0001, 0.2511, 0.2532], ["Mn", "4b", -0.0001, 0.2508, 0.7465], ["Fe", "2a", 0.748, 0, 0.7464], ["O", "2a", 0.2164, 0, 0.4998], ["O", "2a", 0.283, 0, -0.0001], ["O", "2a", 0.7715, 0, 0.0011], ["O", "2a", 0.7162, 0, 0.4984], ["O", "4b", 0.0326, 0.2497, 0.4994], ["O", "4b", -0.024, 0.2531, 0.0002], ["O", "4b", 0.1199, 0.3776, 0.7765], ["O", "4b", 0.1206, 0.3779, 0.2223], ["O", "4b", 0.125, 0.1252, 0.2259], ["O", "4b", 0.1251, 0.1252, 0.7736], ["O", "4b", 0.3735, 0.3746, 0.2856], ["O", "4b", 0.3742, 0.1253, 0.2896], ["O", "4b", 0.3739, 0.1253, 0.7105], ["O", "4b", 0.3739, 0.3739, 0.7145]], "relaxed_in": "r²SCAN+U (U = 1.7 eV on Mn and 2.5 eV on Fe)", "starting_structure": "a calculated one from the Materials Project"}, "ground_state": {"method": "r²SCAN+U", "program": "our DFT code", "energy_above_hull_meV_per_atom": 40, "magnetic_order": "ferrimagnetic"}, "notes_on_the_results": {"notes": ["The remaining notes are on the crystal's structure and ground state.", "The crystal comes out as a metal with its U, which suits insulators: a U favours moments, and an order of charges or orbitals that would open a gap can be missed."]}, "run_times": {"this_property": ["Our DFT code, r²SCAN+U single point with Bader charges (40 atoms, 200 k-points, spin-polarised): 7.2 min on 16 vCPUs (Intel Xeon)."]}}